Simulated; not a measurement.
{"formula": "Mg3Ga2Se6", "space_group": "R3", "property": "phonon spectrum", "method": {"name": "harmonic phonons by finite displacements in r²SCAN+rVV10", "program": "The DFT code for the forces and phonopy 4.13 for the dynamical matrices, with our own scripts for the force constants, their interpolation and the sums", "known_error": "In our tests of r²SCAN on insulators without moments, the highest optical frequency at Γ, without any longitudinal shift, was typically 1.3% from the measured one (91 crystals) and the entropy at 298 K 1.2% (62), with nine in ten within about 6 and 4%, but one soft polar mode was 30% too low. Those tests had phonopy's usual interpolation, and not this one, which hasn't been tested against measurement. It's least sure for the softest sound waves, which it can make too stiff or too soft, and so for the displacements, above all in layers, chains or molecules."}, "notes": ["The force constants are from frozen waves at 4 distinct wavevectors, on a superlattice that is at least 14 Å across.", "The LO–TO splitting is from Born charges and ε∞ found by perturbation theory with r²SCAN.", "The optical frequencies at Γ are without the shift of the longitudinal modes.", "The sums over the modes are given whether or not the crystal survives to each temperature, and leave out anharmonicity and thermal expansion.", "An instability between the calculated wavevectors could be missed, as could a weak one to a uniform strain.", "The Debye temperature is that of a Debye spectrum with the same mean frequency, and can lie far from the usual one, which rests on the sound waves.", "Wavevectors q are in the reciprocal axes of the conventional cell.", "The remaining notes are on the crystal's structure and ground state.", "The gap in r²SCAN+rVV10 is typically 20 to 30% too narrow, by our tests."], "values": {"has_imaginary_modes": false, "highest_frequency_cm-1": 360, "optical_frequencies_at_gamma_cm-1": [53, 53, 65, 73, 73, 79, 101, 101, 111, 115, 115, 171, 171, 184, 198, 228, 229, 229, 235, 235, 236, 260, 260, 268, 276, 276, 279, 336, 336, 348], "highest_longitudinal_frequency_at_gamma_cm-1": 356, "frequencies_at_zone_boundary_cm-1": {"q = (0, 0, 3/2)": [37, 37, 49, 49, 71, 84, 86, 86, 94, 100, 100, 111, 117, 117, 153, 160, 160, 192, 228, 228, 231, 234, 234, 259, 259, 261, 268, 278, 278, 308, 335, 335, 352], "q = (1/2, 0, 1/2)": [43, 47, 55, 62, 67, 70, 73, 75, 81, 88, 94, 101, 108, 128, 141, 176, 179, 185, 226, 228, 232, 242, 244, 247, 259, 263, 272, 273, 283, 302, 336, 344, 360], "q = (0, 1/2, 1)": [44, 54, 57, 60, 67, 76, 78, 84, 87, 88, 93, 99, 113, 138, 144, 155, 169, 182, 227, 228, 232, 238, 244, 248, 262, 264, 272, 277, 290, 295, 335, 340, 358]}, "dispersion_cm-1": {"(ζ, 0, 0)": {"ζ = 0": [0, 0, 0, 53, 53, 65, 73, 74, 79, 101, 103, 111, 115, 115, 171, 171, 184, 198, 228, 229, 235, 235, 236, 240, 260, 267, 268, 276, 279, 293, 336, 348, 351], "ζ = 3/4*": [40, 45, 55, 61, 68, 71, 78, 85, 87, 94, 97, 104, 114, 117, 147, 165, 171, 190, 228, 229, 232, 237, 239, 248, 259, 264, 272, 279, 283, 301, 335, 339, 355], "ζ = 3/2": [44, 54, 57, 60, 67, 76, 78, 84, 87, 88, 93, 99, 113, 138, 144, 155, 169, 182, 227, 228, 232, 238, 244, 248, 262, 264, 272, 277, 290, 295, 335, 340, 358]}, "(ζ, ζ, 0)": {"ζ = 0": [0, 0, 0, 53, 53, 65, 73, 74, 79, 101, 103, 111, 115, 115, 171, 171, 184, 198, 228, 229, 235, 235, 236, 240, 260, 267, 268, 276, 279, 293, 336, 348, 351], "ζ = 1/3*": [50, 52, 59, 62, 63, 65, 74, 78, 80, 88, 93, 97, 115, 137, 152, 157, 176, 183, 227, 231, 233, 242, 243, 246, 260, 263, 270, 275, 289, 297, 337, 341, 359], "ζ = 1/2": [44, 54, 57, 60, 67, 76, 78, 84, 87, 88, 93, 99, 113, 138, 144, 155, 169, 182, 227, 228, 232, 238, 244, 248, 262, 264, 272, 277, 290, 295, 335, 340, 358]}, "(0, 0, ζ)": {"ζ = 0": [0, 0, 0, 53, 53, 66, 73, 73, 79, 101, 101, 112, 115, 115, 171, 171, 184, 198, 228, 229, 229, 235, 235, 253, 260, 260, 271, 276, 276, 309, 336, 336, 356], "ζ = 3/4*": [23, 24, 50, 53, 54, 69, 69, 89, 91, 95, 105, 109, 114, 119, 155, 170, 174, 195, 228, 229, 229, 234, 235, 257, 259, 260, 270, 276, 277, 308, 335, 336, 354], "ζ = 3/2": [37, 37, 49, 49, 71, 84, 86, 86, 94, 100, 100, 111, 117, 117, 153, 160, 160, 192, 228, 228, 231, 234, 234, 259, 259, 261, 268, 278, 278, 308, 335, 335, 352]}}, "density_of_states": {"bin_width_cm-1": 20, "percent_of_modes": [0, 2, 8, 12, 12, 6, 2, 4, 5, 3, 0, 12, 8, 11, 5, 1, 4, 5]}, "mean_frequency_cm-1": 178, "mean_frequency_by_element_cm-1": {"Mg": 256, "Ga": 172, "Se": 141}, "debye_temperature_of_the_mean_frequency_K": 342, "widest_gap_cm-1": 28, "branch_groups": [{"branches": 18, "range_cm-1": [0, 198], "kinetic_energy_percent": {"Se": 75, "Ga": 15}}, {"branches": 12, "range_cm-1": [226, 309], "kinetic_energy_percent": {"Mg": 40, "Se": 33, "Ga": 28}}, {"branches": 3, "range_cm-1": [334, 360], "kinetic_energy_percent": {"Mg": 82, "Se": 17}}], "zero_point_energy_meV_per_atom": 33.1, "vibrational_free_energy_meV_per_atom": {"50 K": 32, "100 K": 28, "200 K": 8, "298 K": -23, "600 K": -159, "1000 K": -399}, "vibrational_entropy_J_per_K_mol_atoms": {"50 K": 4.8, "100 K": 12.7, "200 K": 25.4, "298 K": 34.3, "600 K": 51.1, "1000 K": 63.7}, "isochoric_heat_capacity_J_per_K_mol_atoms": {"50 K": 7.9, "100 K": 15.0, "200 K": 21.2, "298 K": 23.1, "600 K": 24.5, "1000 K": 24.8}, "isochoric_specific_heat_at_298_K_J_per_g_K": 0.37, "mean_on_site_force_constant_N_per_m": {"Mg": 106, "Ga": 148, "Se": 123}, "rms_displacement_along_one_axis_at_298_K_Å": {"Mg": 0.126, "Ga": 0.113, "Se": 0.117}, "rms_displacement_along_one_axis_at_0_K_Å": {"Mg": 0.061, "Ga": 0.046, "Se": 0.046}, "rms_displacement_by_axis_at_298_K_Å": {"Mg": {"c": 0.13, "perpendicular to c": 0.124}, "Ga": {"c": 0.109, "perpendicular to c": 0.115}, "Se": {"c": 0.113, "perpendicular to c": 0.118}}}, "structure": {"cell": {"a": 7.1, "c": 19.692}, "sites": [["Mg", "9b", 0.0051, 0.3132, 0], ["Ga", "3a", 0, 0, 0.1685], ["Ga", "3a", 0, 0, 0.5043], ["Se", "3a", 0, 0, 0.2913], ["Se", "3a", 0, 0, 0.628], ["Se", "3a", 0, 0, 0.9449], ["Se", "9b", 0.0167, 0.3346, 0.1316]], "relaxed_in": "r²SCAN+rVV10", "starting_structure": "a calculated one, made by putting other elements into a structure from the Materials Project or the Crystallography Open Database and relaxing it with the learned potential PET-OMat"}, "ground_state": {"method": "r²SCAN+rVV10", "program": "dft", "energy_above_hull_meV_per_atom": 55, "magnetic_order": "none"}, "notes_on_the_results": {"notes": ["For the interpolation, each force constant, apart from the dipoles' part, which is summed by Ewald's method, is shared among its pair's periodic images, with weights that fall as the seventh power of their distance, and the shares are then adjusted to meet Born and Huang's conditions of rotational invariance and zero stress. That leaves the modes at the superlattice's own wavevectors as they were calculated.", "The zone's boundary is listed only where a wave doubles the cell. The softest mode there has 67% of its kinetic energy on Se and 27% on Ga, and moves the atoms mostly perpendicular to c.", "The dispersion's lines are in the reciprocal axes of the conventional cell, and run from Γ up to the wave that doubles the primitive cell. A point with * is interpolated, which is least sure for the lowest branches, and can make a real mode imaginary, or an imaginary one real. At ζ = 0 the longitudinal modes have their shift for that direction."]}, "run_times": {"this_property": ["r²SCAN+rVV10 single point (11 atoms, 128 k-points): 27 s on 4 vCPUs (AMD EPYC).", "r²SCAN+rVV10 single point, 99 runs: from 9 s (11 atoms, 128 k-points) to 57 s (22 atoms, 64 k-points) on 16 vCPUs, summing to 52 min.", "r²SCAN DFPT permittivity and Born charges with their ground state (11 atoms, 4×4×4 k-mesh, further k-points of its own for the field's response): 25 s on 16 vCPUs (AMD EPYC).", "phonopy, phonon spectrum and thermal properties from given force constants (11 atoms): 3 s on 4 vCPUs (AMD EPYC).", "phonopy, phonon spectrum and thermal properties from given force constants (11 atoms): 22 s on 1 vCPU (Intel Xeon).", "phonopy, phonon density of states from given force constants (11 atoms): 9 s on 1 vCPU (Intel Xeon).", "phonopy, phonon dispersion from given force constants (11 atoms): 1 s on 1 vCPU (Intel Xeon).", "Together these used 14 vCPU-hours."]}}